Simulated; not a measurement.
{"property": "migration barrier of a dopant or an impurity", "host": "HfO2", "host_structure": "polar orthorhombic", "guest": "W", "defect": "interstitial W", "charge": 6, "unpaired_electrons": 0, "choice_of_charge": "A rough first look in r²SCAN tried the charges +6, +5, +4, +3 and +2. This one was taken as the lowest of those over part of the gap. It needn't be the stable one at a given Fermi level.", "definition": "The highest point of the lowest path that was found on which the guest can travel without end in at least one direction, counted from the defect's lowest form (a form is a relaxed local minimum), at a fixed charge and spin. As for diffusion in equilibrium, the path needn't pass through that form, though a guest that starts there has to get out of it first. The guest may take a host atom's site while that atom stays beside it (within 3.3 Å for the lowest form, unless the path has a lower one, and about 4.7 Å on the way, or 0.3 Å more in the larger cell). It leaves out the energy to form the defect, and any trapping at others.", "method": "Plane-wave PAW DFT in our DFT code, on the host's r²SCAN lattice, with the supercell fixed and all atoms free. Forms were relaxed from many starts and joined by climbing-image elastic bands, in r²SCAN at 420 eV, in 96 sites with one mean-value k-point. The search then went on from its low forms and hops in 288 sites with the Γ point. In all it took 248 relaxations and 183 bands in r²SCAN. r²SCAN's barrier is from single points on the deciding structures, at 520 eV with one mean-value k-point. HSE06's adds to each of those the change from r²SCAN to HSE06 in the 96-site cell, where both relaxed the forms and the bands. HSE06 had no search of its own. The barrier has no spin polarisation. Single points at 420 eV, with the searches' k-points, then tested the lowest form and the highest saddle against r²SCAN's triplet and, if that lay under 2.5 eV above, against a start with opposite spins. Warnings about magnetism can come from those. A charged cell has a uniform background, and no correction, which would nearly cancel in a barrier. There is no zero-point, thermal, spin–orbit or added dispersion term.", "known_errors": "Against measured barriers of interstitials, r²SCAN missed 13 in covalent semiconductors, mostly silicon, by 0.11 eV on average (at worst 0.75 too low); 5 of H, Li and He in TiO₂, SnO₂ and In₂O₃ by 0.42 eV on average (at worst 1.15 too low); and 10 loosely measured ones, most in nitrides, by 0.43 eV on average (at worst 1.15 too low). HSE06 did about as well. None was of a halogen or in HfO₂, ZrO₂ or Al₂O₃, and a measured barrier can include trapping or be along a harder direction. The search can miss a lower form or path. A second one, with other random starts and twice the effort, moved 3 of 97 barriers by over 0.1 eV. VASP, on the same structures, came within 0.02 eV of 18 r²SCAN barriers of closed-shell defects in hosts with a gap, on average, and 0.11 at worst.", "migration_barrier_eV": {"r2SCAN": 2.56, "HSE06": 2.66}, "r2SCAN_barrier_is_for_travel": "along [0 0 1]", "directions": {"about": "These are r²SCAN's as relaxed, and those by extent count from form A. Directions and planes are in the conventional cell, and stand for their equivalents, which together may span more dimensions than one path does. All but the lowest had a lighter search, and so are upper bounds.", "r2SCAN_barriers_by_extent_of_travel_eV": {"along [0 0 1]": 2.56, "within the (0 1 0) plane": 2.71, "in all three dimensions": 3.1}}, "path": {"about": "Structures and energies here are r²SCAN's as relaxed, before the final single points, and energies count from form A. A letter stands for all of a form's copies by symmetry, and a hop may be taken either way. Up to five of the lowest forms are listed, with those on the path. Other atoms than those named may lie well off their sites.", "forms": {"A": {"r2SCAN_energy_eV": 0.0, "is": "W 0.7 Å from a site of Hf, with a displaced Hf atom 2.9 Å from it. Nearest to the guest are 6 O at 1.83 to 2.04 Å."}, "B": {"r2SCAN_energy_eV": 0.22, "is": "W between the sites. Nearest to the guest are 6 O at 1.85 to 1.92 Å."}, "C": {"r2SCAN_energy_eV": 0.46, "is": "W between the sites. Nearest to the guest are 7 O at 1.87 to 2.11 Å."}, "D": {"r2SCAN_energy_eV": 0.46, "is": "W 0.4 Å from a site of Hf, with a displaced Hf atom 2.9 Å from it. Nearest to the guest are 5 O at 1.78 to 2.03 Å."}, "E": {"r2SCAN_energy_eV": 0.55, "is": "W between the sites. Nearest to the guest are 7 O at 1.85 to 2.23 Å."}, "F": {"r2SCAN_energy_eV": 0.72, "is": "W 0.6 Å from a site of Hf, with a displaced Hf atom 3.0 Å from it. Nearest to the guest are 6 O at 1.80 to 2.10 Å."}, "G": {"r2SCAN_energy_eV": 0.73, "is": "W between the sites. Nearest to the guest are 6 O at 1.83 to 2.08 Å."}, "H": {"r2SCAN_energy_eV": 0.91, "is": "W between the sites, with a displaced Hf atom 2.9 Å from it. Nearest to the guest are 6 O at 1.83 to 2.06 Å."}, "I": {"r2SCAN_energy_eV": 1.72, "is": "W between the sites. Nearest to the guest are 6 O at 1.81 to 2.11 Å."}, "J": {"r2SCAN_energy_eV": 2.03, "is": "W between the sites. Nearest to the guest are 6 O at 1.84 to 1.99 Å."}}, "hops": [{"hop": 1, "between": ["F", "A"], "largest_moves": "Hf by 2.8 Å and W by 0.5 Å", "r2SCAN_energies_along_it_eV": [0.72, 0.89, 1.3, 2.05, 2.56, 2.26, 1.56, 1.1, 0.33, 0.0], "is_the_highest": true}, {"hop": 2, "between": ["I", "F"], "largest_moves": "W by 1.5 Å and Hf by 1.2 Å", "r2SCAN_energies_along_it_eV": [1.72, 1.88, 2.21, 1.99, 1.54, 1.18, 1.03, 0.97, 0.72]}, {"hop": 3, "between": ["J", "I"], "largest_moves": "O by 1.0 Å", "r2SCAN_energies_along_it_eV": [2.03, 2.09, 2.0, 1.79, 1.72]}, {"hop": 4, "between": ["C", "J"], "largest_moves": "O by 0.9 Å, W by 0.8 Å, Hf by 0.7 Å and O by 0.7 Å", "r2SCAN_energies_along_it_eV": [0.45, 0.72, 1.09, 1.68, 2.14, 2.03]}, {"hop": 5, "between": ["B", "C"], "largest_moves": "O by 0.9 Å and O by 0.8 Å", "r2SCAN_energies_along_it_eV": [0.22, 0.32, 0.54, 0.56, 0.5, 0.46]}, {"hop": 6, "between": ["B", "G"], "largest_moves": "W by 1.6 Å and Hf by 1.3 Å", "r2SCAN_energies_along_it_eV": [0.22, 0.52, 0.77, 0.95, 1.1, 0.9, 0.73]}, {"hop": 7, "between": ["H", "G"], "largest_moves": "O by 0.9 Å, O by 0.9 Å, O by 0.7 Å and W by 0.6 Å", "r2SCAN_energies_along_it_eV": [0.91, 1.11, 1.03, 0.87, 0.86, 0.81, 0.73]}, {"hop": 8, "between": ["A", "H"], "largest_moves": "O by 1.1 Å, O by 1.0 Å and W by 0.5 Å", "r2SCAN_energies_along_it_eV": [0.0, 0.11, 0.58, 1.08, 0.91]}], "a_sequence_of_hops_that_repeats": [1, 2, 3, 4, 5, 6, 7, 8], "at_the_highest_saddle": "Nearest to the guest are 5 O at 1.80 to 1.96 Å and 1 O at 2.19 Å."}, "r2SCAN_as_relaxed_by_sites_in_the_supercell_eV": {"96": 2.51, "288": 2.56, "96, for the larger cell's form and saddle": 2.51}, "structures": {"about": "The cells are the host's r²SCAN ones. The atoms are those within 4.5 Å of the guest, in Å from it, as r²SCAN relaxed them. The saddle needn't lie beside the lowest form.", "space_group": "Pca2_1 (29)", "conventional_cell_ang": [[5.246, 0.0, 0.0], [0.0, 5.03, 0.0], [0.0, 0.0, 5.059]], "supercell_ang": [[10.493, 0.0, 10.118], [10.493, 0.0, -10.118], [0.0, 15.091, -10.118]], "lowest_form": ["W 0.00 0.00 0.00", "O 1.26 0.97 -0.91", "O -0.02 1.03 1.57", "O 1.00 -1.17 1.09", "O 0.25 -1.32 -1.36", "O -1.30 1.13 -0.85", "O -1.48 -1.13 0.82", "Hf -2.88 0.06 -0.07", "Hf 1.86 0.13 2.58", "Hf 1.62 -0.09 -2.81", "Hf 2.09 -2.52 -0.17", "O -2.64 -1.26 -1.55", "O 2.51 1.69 1.52", "O -2.75 1.55 1.36", "O 2.94 -1.05 -1.45", "Hf 2.03 2.81 -0.20", "O -0.13 0.94 -3.45", "Hf -0.93 -2.50 2.46", "O 3.38 -1.07 1.10", "Hf -1.05 2.75 2.33", "O 0.37 -1.31 3.55", "O 0.54 3.62 1.08", "O 0.36 3.53 -1.46", "Hf -1.13 -2.44 -2.73", "O -1.63 -3.45 -0.93", "Hf -1.00 2.64 -2.84", "O 3.70 1.70 -0.90", "O 0.49 -1.46 -3.94", "O -0.06 -4.00 1.49", "O 1.04 -4.05 -0.97", "O -2.31 -1.11 3.48", "Hf -3.38 -2.79 -0.06", "O 0.93 1.06 4.16", "O -4.20 -1.07 0.94", "O -4.15 1.19 -1.08"], "highest_saddle": ["W 0.00 0.00 0.00", "O 0.83 -1.39 0.78", "O 0.05 0.97 1.57", "O 1.27 0.89 -1.00", "O -0.28 -0.88 -1.72", "O -1.79 -0.69 0.41", "O -1.12 1.71 -0.80", "Hf -2.32 0.30 -1.39", "Hf 1.96 0.20 2.46", "O 2.56 1.67 1.25", "Hf 1.61 -0.07 -3.04", "Hf 2.20 -2.63 -0.38", "O 2.81 -1.15 -1.73", "Hf 2.08 2.78 -0.47", "O -2.72 1.73 1.43", "O 0.49 -1.29 3.29", "O 3.36 -1.13 0.83", "Hf -1.04 2.76 2.13", "Hf -0.76 -2.69 2.44", "O 0.59 3.60 0.83", "O -2.84 -1.51 -2.00", "O -0.11 0.97 -3.72", "O -1.51 -3.40 -1.17", "O -2.17 -1.12 3.17", "O 0.48 3.57 -1.73", "Hf -1.12 -2.49 -3.02", "Hf -0.89 2.68 -3.01", "Hf -3.63 0.03 2.09", "O 3.72 1.64 -1.19", "O 0.00 -4.07 1.20", "O -4.04 1.01 -0.85", "Hf -3.28 -2.69 -0.28", "O -2.65 1.34 -3.14", "O 1.08 0.99 4.08", "O 1.07 -4.00 -1.29", "Hf -3.34 2.90 -0.30", "O 0.53 -1.47 -4.18", "O -1.54 1.64 3.87", "O -2.55 -3.37 1.48"]}, "warnings_in_any_run_including_those_set_aside": {"cutoff_below_recommended": "The cutoff of 420 eV is below the recommended 500 eV.", "changed_orbitals": "An atom's p, d or f electrons moved to other orbitals or atoms between two SCF runs.", "changed_spin": "The magnetic moment of an atom or the cell changed by 0.3 Bohr magnetons between two SCF runs.", "neb_end_point": "The first end point has a residual force of 1.12 eV/Å, so the barrier from this end point is underestimated.", "barrier_in_doubt": "The path is highest at an end point, so it has no barrier, to the accuracy of force_tolerance.", "neb_electronic_states": "The barrier may be based on energies from two different electronic states."}, "run_times": ["a first look at one charge, with several r²SCAN relaxations side by side, in our DFT code (97 atoms): 1,005 s on 16 vCPUs (AMD EPYC).", "a stretch of the search, which is many r²SCAN relaxations and elastic bands, in our DFT code, 13 runs (97 to 289 atoms): 1,097 to 16,679 s each on 16 vCPUs (AMD EPYC).", "r²SCAN single point, in our DFT code, 2 runs (97 atoms): 29 to 35 s each on 16 vCPUs (AMD EPYC).", "r²SCAN single point, at the higher cutoff and on the finer mesh, in our DFT code, 3 runs (289 atoms): 220 to 270 s each on 16 vCPUs (AMD EPYC).", "relaxations in r²SCAN and then in HSE06, in our DFT code (97 atoms): 182 s on 16 vCPUs (AMD EPYC).", "elastic bands in r²SCAN and then in HSE06, with their ends' relaxations, in our DFT code, 2 runs (97 atoms): 1,170 to 1,451 s each on 16 vCPUs (AMD EPYC).", "HSE06 single point, in our DFT code (97 atoms): 97 s on 16 vCPUs (AMD EPYC).", "r²SCAN single points that test a closed shell against spin-polarised states, in our DFT code, 3 runs (97 to 289 atoms): 97 to 398 s each on 16 vCPUs (AMD EPYC)."]}